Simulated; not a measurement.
{"material": "amorphous Si₆₁Y₃₉ oxynitride with 27% N", "nominal_atomic_percent": {"N": 16.58, "O": 44.82, "Si": 23.55, "Y": 15.06}, "how_its_cells_were_made": "The learned potential PET-MAD-S 1.6 cooled 6 melts of about 101 atoms (starting temperature 3900 to 4400 K) at 85 to 97 K/ps, with its pressure corrected to DFT's, to 45% of their starting temperature, and then to 300 K in a few ps. VASP, in r²SCAN+rVV10 without spin, then relaxed each glass's atoms and volume at 0 K. Springs kept the hot anions from pairing. So fast a quench leaves more disorder than a real glass has, and the composition may really crystallise or unmix.", "cell": "Number 1 of 6. One cell's values scatter about the glass's.", "atoms_in_the_cell": {"N": 17, "O": 45, "Si": 24, "Y": 15}, "structure": {"method": "A learned potential's quench, last relaxed in r²SCAN+rVV10 by our DFT code.", "cubic_cell_side_angstrom": 10.945, "positions_angstrom": {"N": [[1.63, 4.65, 0.39], [7.7, 3.37, 4.23], [6.1, 10.16, 6.98], [4.45, 4.07, 7.18], [1.44, 1.69, 0.51], [2.17, 10.07, 0.82], [4.36, 0.3, 4.75], [6.16, 1.98, 5.92], [6.9, 0.61, 3.53], [6.21, 0.72, 10.24], [3.06, 3.0, 5.0], [4.8, 8.2, 8.33], [4.29, 0.83, 1.07], [9.11, 0.22, 5.34], [2.55, 0.69, 3.14], [5.5, 7.58, 5.69], [9.96, 9.98, 0.55]], "O": [[10.09, 7.88, 9.79], [5.16, 5.19, 2.19], [0.88, 9.49, 6.1], [0.52, 6.93, 4.97], [2.81, 8.81, 4.13], [8.47, 9.91, 2.69], [5.12, 2.54, 3.29], [5.42, 4.78, 4.73], [9.93, 7.85, 6.93], [4.16, 0.92, 7.26], [10.25, 3.42, 0.44], [8.38, 5.19, 10.16], [10.62, 10.52, 8.21], [3.22, 6.77, 9.71], [7.73, 6.18, 4.75], [10.51, 2.8, 4.92], [6.46, 2.8, 8.57], [8.26, 2.44, 10.36], [10.08, 1.05, 2.54], [8.1, 4.17, 1.51], [3.17, 5.65, 5.38], [5.39, 3.18, 0.56], [0.66, 3.86, 2.85], [8.09, 7.96, 0.69], [6.28, 7.49, 3.06], [7.44, 7.98, 7.71], [1.27, 1.02, 6.62], [2.92, 7.59, 1.56], [5.79, 6.55, 10.42], [2.18, 10.36, 8.55], [3.18, 3.44, 2.19], [0.06, 9.77, 3.21], [9.74, 3.97, 7.53], [1.45, 4.26, 7.13], [7.15, 4.35, 6.62], [7.71, 8.97, 4.88], [2.18, 5.75, 3.03], [1.6, 7.36, 7.38], [8.25, 0.96, 8.15], [0.09, 5.56, 9.01], [4.57, 8.9, 10.87], [0.78, 2.99, 9.22], [4.42, 9.56, 2.43], [3.82, 1.94, 9.58], [10.74, 7.42, 1.25]], "Si": [[3.43, 9.05, 1.13], [9.94, 10.42, 2.15], [0.89, 3.17, 10.91], [7.33, 1.62, 9.31], [7.05, 4.74, 5.01], [4.67, 7.5, 9.87], [3.64, 1.76, 4.04], [0.49, 7.85, 6.34], [6.56, 2.1, 4.21], [5.95, 3.29, 7.15], [4.89, 1.77, 10.77], [5.97, 8.45, 7.11], [6.82, 7.61, 4.6], [4.05, 4.27, 5.54], [4.77, 3.67, 1.97], [1.91, 4.5, 2.02], [3.51, 10.2, 3.72], [1.06, 10.53, 7.38], [5.29, 0.46, 6.2], [8.71, 3.85, 0.03], [8.06, 10.48, 4.2], [0.23, 4.2, 8.19], [9.62, 8.31, 0.35], [2.59, 0.75, 1.33]], "Y": [[4.45, 10.48, 8.9], [8.97, 6.49, 8.46], [1.17, 6.69, 10.47], [1.05, 7.86, 3.0], [8.84, 2.36, 6.32], [8.68, 9.84, 7.2], [1.1, 4.61, 4.92], [9.58, 3.08, 2.81], [3.51, 6.52, 7.43], [4.18, 6.82, 3.6], [2.73, 2.44, 7.73], [6.29, 10.55, 1.47], [7.01, 6.16, 1.14], [0.61, 10.86, 10.26], [0.32, 0.64, 4.58]]}}, "density": {"method": "The volume that VASP's r²SCAN+rVV10 gave after the learned potential's quench.", "known_error": "It was 4% from the measured density (root mean square) in 45 oxide glasses and dense films.", "g_per_cm3": 3.76}, "thermal_conductivity": {"method": "Calculated by the harmonic theory of Allen and Feldman, in r²SCAN+rVV10 without spin, by our plane-wave PAW DFT code. That relaxed the cell's atoms again at its volume, to 0.003 eV/Å, and found its force constants by perturbation theory, at 500 eV and Γ. They were interpolated to 4×4×4 wavevectors, with the long-ranged forces of the Born charges. A mode's diffusivity sums its couplings to the others by the heat flux, and we gave that sum's delta function a Gaussian's standard deviation of 1.4 meV, which is four spacings of the lower half of the modes. The modes have Bose–Einstein statistics, and the structure is frozen at every temperature. Anharmonicity, the long free paths of sound waves, any electrons' heat and a film's interfaces are left out.", "known_error": "It usually reads low, and it failed its check on films. For about 55 bulk oxide glasses at room temperature, it gave a median 0.8 of the measured value, and 0.65 to 1.1 for eight in ten. About a quarter of those were measured as diffusivities, which we multiplied by our own heat capacities. For 19 oxide and nitride films the median was 0.8 too, but that range was 0.5 to 1.6, and it predicted the changes between one laboratory's films no better than assuming none. In–Zn and In–Ga–Zn oxides read 0.45 to 0.75, and no oxide of Hf or Zr could be checked. Other temperatures are nearly unchecked, and the cold values can be much lower still, as Si₃N₄'s was at 100 K.", "at_300_k_w_per_m_k": 0.778, "along_x_y_and_z_at_300_k_w_per_m_k": [0.728, 0.763, 0.842], "by_temperature_w_per_m_k": {"100 K": 0.394, "150 K": 0.544, "200 K": 0.648, "250 K": 0.722, "300 K": 0.778, "400 K": 0.853, "500 K": 0.9, "600 K": 0.93}}, "dielectric_response": {"method": "Perturbation theory in r²SCAN+rVV10 by our DFT code, on a shifted 2×2×2 mesh, with the ions' part from the harmonic modes at Γ. One soft mode can dominate that part in a cell.", "known_error": "These weren't themselves checked against measurements. In 356 oxide cells both constants were a median 2% above those of a method in VASP, whose static constant erred by about 25% against measured oxides. That one was 1.6 to 1.8 times too high for five of nine films with much La or Zr, and only 0.4 to 0.6 of the four highest measured constants, those of Nb₂O₅, SrTa₂O₆, LaLuO₃ and a bismuth borate.", "electronic_dielectric_constant": 3.39, "static_dielectric_constant": 10.4, "mean_born_charges_e": {"N": -2.33, "O": -2.03, "Si": 3.15, "Y": 3.68}}, "run_times": ["r²SCAN+rVV10 relaxation, perturbation theory with a field and Allen–Feldman sums in our DFT code (101 atoms): 458 s on 16 vCPUs (AMD EPYC)."]}